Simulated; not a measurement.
{"formula": "LaRhN", "space_group": "P4_2/mmc", "property": "band gap", "method": {"name": "HSE06, without phonons or spin–orbit coupling", "program": "dft", "known_error": "In our tests HSE06 closed several narrow gaps, of up to 0.3 eV, and an optical one of 0.75 eV. A zero can also be false where the real crystal has a lower symmetry."}, "notes": ["The calculation keeps the crystal's symmetry, so it could miss a gap that needs orbitals or charges to order, or atoms to pair."], "values": {"band_gap_eV": 0.0}, "structure": {"cell": {"a": 3.831, "c": 7.356}, "sites": [["La", "2e", 0, 0, 0.25], ["Rh", "2b", 0.5, 0.5, 0], ["N", "2c", 0, 0.5, 0]], "relaxed_in": "r²SCAN", "starting_structure": "a calculated one from the Alexandria database"}, "ground_state": {"method": "r²SCAN", "program": "dft", "energy_above_hull_meV_per_atom": 9, "band_gap_eV": 0.0, "magnetic_order": "none"}, "run_times": {"this_property": ["HSE06 single point with band energies (6 atoms, 128 k-points, bands at 6 k-points): 12 s on 16 vCPUs (AMD EPYC).", "HSE06 single point (6 atoms, 128 k-points): 11 s on 16 vCPUs (AMD EPYC).", "Together these used 6.1 vCPU-minutes."]}}